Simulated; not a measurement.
{"material": "amorphous Zn₀.₇Zr₀.₃O₁.₃ on GaN", "family": "amorphous insulators on GaN and silicon carbide", "design": {"channel": "GaN", "host": "Zn", "guest": "Zr", "share": 0.3, "nitrogen": 0}, "what": "one cell of amorphous Zn₀.₇Zr₀.₃O₁.₃", "formula": "Zn37Zr16O69", "method": "Quenched from the melt with the learned potential PET-MAD, which also gave the vibrations, and relaxed with its cell in r²SCAN (our DFT code). The gap with vibrations is from one snapshot, so its difference from the gap at rest is noisy. A gap is at Γ. It passes over one filled level for every 20 anions, and up to as many empty ones that are spread over fewer than ten atoms. The optical permittivity is from r²SCAN in VASP.", "check_against_measurements": {"summary": "Barriers for holes were compared with 18 photoemission values from three groups, mostly of simple oxides on GaN. A change of insulator within one group's values was 0.63 eV off, against 1.03 eV for predicting no change, but among the metal oxides alone it was hardly better than predicting no change. Barriers for electrons failed the same check (1.6 eV off, no better than no change), and oxynitrides, the interface's own dipole and the other properties are unchecked.", "properties": {"barrier for holes": {"bar": "missed, with an error in a change of 0.63 eV, where 0.5 was allowed and predicting no change gives 1.03", "least_change_taken_as_resolved": "0.65 eV"}}, "failed": {"barrier for electrons": "an error in a change of 1.63 eV, against a bar of 0.50 and 1.60 for predicting no change"}}, "known_limit": "Against 12 measured cases on GaN and SiC, ten of this method's conduction edges were within about 0.8 eV, as often high as low. MgO's was about 3 eV too low, and that of an oxide of Al and Ti 1.5 eV too high. So a change in the barrier for electrons between insulators was no better than predicting none.", "caveats": ["By our own rule, a cell is partly crystallised if its cations' strongest Bragg peak is over half a perfect crystal's. Glassy ones have 0.15 to 0.4 of it, and some lie between.", "The hybrid's gaps of these glasses can miss those of real films by about 2 eV either way. Silica's is 9.9 eV against a measured 8.9 (Afanas'ev and Stesmans, 2000), and MgO's barriers on GaN are 2.3 eV for holes and 0.1 for electrons, against a measured 1.2 and 2.8 (Supardan and colleagues, 2019)."], "quench_ps": 14.7, "partly_crystallised": false, "density_g_cm3": 5.253, "optical_permittivity_zz": 4.038, "gap_ev": {"r2scan": 2.48, "hse06": 3.684, "dielectric_dependent_pbe0": 4.397, "dielectric_dependent_pbe0_with_vibrations": 4.056}, "cations": {"Zn": {"anions_around": 4.0, "median_bond_angstrom": 1.994}, "Zr": {"anions_around": 6.188, "median_bond_angstrom": 2.112}}, "largest_force_left_ev_angstrom": 0.033, "structure_from_learned_potential": {"lattice_angstrom": [[11.644, 0.0, 0.0], [0.0, 11.644, 0.0], [0.0, 0.0, 11.644]], "sites_fractional": [["Zr", 0.5479, 0.9039, 0.7235], ["O", 0.8042, 0.9626, 0.2184], ["O", 0.6343, 0.7439, 0.3422], ["O", 0.721, 0.8781, 0.699], ["O", 0.2742, 0.809, 0.3991], ["O", 0.9909, 0.2616, 0.1048], ["O", 0.4115, 0.6792, 0.2729], ["Zn", 0.6632, 0.409, 0.8809], ["O", 0.5589, 0.7264, 0.7927], ["Zr", 0.8043, 0.1971, 0.7697], ["O", 0.4888, 0.8718, 0.5551], ["O", 0.739, 0.261, 0.2351], ["O", 0.6319, 0.6791, 0.555], ["O", 0.1776, 0.9082, 0.9092], ["Zn", 0.2081, 0.5788, 0.0761], ["O", 0.2886, 0.3655, 0.9309], ["Zn", 0.2293, 0.4522, 0.8061], ["Zn", 0.4047, 0.6843, 0.7565], ["Zr", 0.3034, 0.4751, 0.5536], ["Zr", 0.1361, 0.8577, 0.0758], ["O", 0.1462, 0.5548, 0.5443], ["Zn", 0.5893, 0.1118, 0.9253], ["Zr", 0.4739, 0.7525, 0.4267], ["Zn", 0.7026, 0.0977, 0.2283], ["Zn", 0.7023, 0.6796, 0.7123], ["Zr", 0.0181, 0.643, 0.625], ["Zn", 0.7073, 0.4139, 0.3142], ["O", 0.8258, 0.8485, 0.4456], ["O", 0.2075, 0.9889, 0.1722], ["Zn", 0.4181, 0.4144, 0.0105], ["Zn", 0.5749, 0.5251, 0.5515], ["Zn", 0.9442, 0.9761, 0.3236], ["Zr", 0.9171, 0.2854, 0.2612], ["O", 0.3787, 0.2096, 0.7306], ["Zr", 0.9493, 0.5691, 0.1452], ["Zr", 0.5358, 0.2503, 0.6677], ["Zn", 0.1724, 0.2561, 0.3898], ["O", 0.8241, 0.3369, 0.8696], ["O", 0.7192, 0.2806, 0.6317], ["O", 0.9903, 0.6456, 0.796], ["Zn", 0.7024, 0.8976, 0.3413], ["O", 0.4675, 0.9266, 0.3363], ["Zn", 0.457, 0.313, 0.4015], ["O", 0.9814, 0.1866, 0.7698], ["Zr", 0.8885, 0.9046, 0.6117], ["O", 0.0007, 0.1271, 0.2819], ["Zn", 0.32, 0.9165, 0.2665], ["O", 0.3069, 0.5679, 0.72], ["O", 0.2544, 0.7276, 0.0718], ["O", 0.4112, 0.0933, 0.9509], ["Zn", 0.9204, 0.723, 0.9223], ["Zn", 0.9594, 0.1399, 0.5145], ["O", 0.5388, 0.3944, 0.2851], ["Zn", 0.424, 0.5137, 0.2688], ["Zn", 0.6187, 0.7843, 0.9453], ["O", 0.0116, 0.9969, 0.0354], ["O", 0.0913, 0.4701, 0.0901], ["O", 0.9495, 0.6268, 0.452], ["O", 0.2162, 0.3554, 0.6667], ["Zn", 0.6061, 0.3016, 0.1351], ["O", 0.8774, 0.5628, 0.9905], ["O", 0.089, 0.6186, 0.2604], ["Zn", 0.8736, 0.9084, 0.08], ["Zn", 0.0699, 0.5132, 0.4008], ["O", 0.0918, 0.804, 0.6169], ["O", 0.8529, 0.7171, 0.6212], ["O", 0.5759, 0.4087, 0.019], ["O", 0.7235, 0.4942, 0.4572], ["Zn", 0.7249, 0.163, 0.495], ["Zn", 0.689, 0.6985, 0.1829], ["Zr", 0.4915, 0.0325, 0.477], ["O", 0.6584, 0.0483, 0.3894], ["O", 0.3641, 0.8527, 0.7682], ["O", 0.326, 0.0722, 0.4993], ["O", 0.0619, 0.8658, 0.2829], ["Zn", 0.2041, 0.8778, 0.7227], ["O", 0.3963, 0.8966, 0.0889], ["O", 0.9386, 0.4572, 0.6479], ["Zn", 0.7873, 0.9351, 0.8443], ["O", 0.2739, 0.4949, 0.3629], ["Zn", 0.8226, 0.3895, 0.5486], ["O", 0.0581, 0.369, 0.3308], ["O", 0.0971, 0.2191, 0.5386], ["Zr", 0.0632, 0.0508, 0.856], ["O", 0.5711, 0.9401, 0.8926], ["O", 0.8332, 0.6786, 0.252], ["O", 0.4813, 0.4079, 0.607], ["Zr", 0.1118, 0.134, 0.1401], ["O", 0.5909, 0.1351, 0.1089], ["Zn", 0.2038, 0.4027, 0.2195], ["O", 0.5773, 0.6965, 0.0742], ["O", 0.8587, 0.2592, 0.4391], ["Zn", 0.3551, 0.9353, 0.9217], ["O", 0.0634, 0.4155, 0.8421], ["Zn", 0.4231, 0.7363, 0.1167], ["O", 0.8558, 0.4522, 0.2287], ["O", 0.1807, 0.0506, 0.7234], ["O", 0.7623, 0.0876, 0.8907], ["O", 0.2223, 0.2348, 0.2277], ["O", 0.8298, 0.0753, 0.6121], ["O", 0.333, 0.4822, 0.1334], ["O", 0.1533, 0.1687, 0.9619], ["O", 0.6105, 0.2499, 0.8247], ["Zn", 0.469, 0.0347, 0.1018], ["Zn", 0.9791, 0.7367, 0.3218], ["Zn", 0.0502, 0.3277, 0.6855], ["Zn", 0.2421, 0.661, 0.3269], ["O", 0.006, 0.9783, 0.491], ["Zn", 0.0866, 0.3343, 0.9824], ["O", 0.419, 0.6082, 0.504], ["O", 0.95, 0.9348, 0.7788], ["Zr", 0.2519, 0.1761, 0.6157], ["O", 0.5525, 0.0645, 0.6529], ["O", 0.5446, 0.2067, 0.4872], ["Zr", 0.776, 0.6773, 0.4526], ["Zr", 0.8983, 0.4881, 0.831], ["Zn", 0.1357, 0.8786, 0.4538], ["O", 0.9966, 0.7515, 0.0712], ["O", 0.7901, 0.8192, 0.9633], ["Zn", 0.3148, 0.2079, 0.8926], ["O", 0.7311, 0.5317, 0.7833], ["O", 0.3131, 0.3052, 0.4765]]}, "structure_after_r2scan": {"lattice_angstrom": [[11.432, -0.137, -0.008], [-0.137, 11.927, -0.026], [-0.008, -0.026, 11.554]], "sites_fractional": [["Zr", 0.5493, 0.9046, 0.7034], ["O", 0.8236, 0.9626, 0.2241], ["O", 0.6369, 0.7503, 0.3421], ["O", 0.723, 0.8827, 0.6965], ["O", 0.2889, 0.8043, 0.4163], ["O", 0.9809, 0.2499, 0.1043], ["O", 0.4115, 0.6835, 0.2725], ["Zn", 0.66, 0.3989, 0.8784], ["O", 0.5609, 0.7306, 0.7867], ["Zr", 0.8012, 0.1967, 0.7729], ["O", 0.5035, 0.8803, 0.5243], ["O", 0.7373, 0.2529, 0.236], ["O", 0.626, 0.6742, 0.5513], ["O", 0.1868, 0.9175, 0.8921], ["Zn", 0.2085, 0.5664, 0.0561], ["O", 0.3056, 0.3684, 0.932], ["Zn", 0.2344, 0.4493, 0.8128], ["Zn", 0.4018, 0.6861, 0.7541], ["Zr", 0.2993, 0.469, 0.5561], ["Zr", 0.1681, 0.8623, 0.0534], ["O", 0.1447, 0.5535, 0.5509], ["Zn", 0.584, 0.1019, 0.9326], ["Zr", 0.4759, 0.7369, 0.4333], ["Zn", 0.7071, 0.0863, 0.2253], ["Zn", 0.6979, 0.6688, 0.7143], ["Zr", 0.0138, 0.6393, 0.6278], ["Zn", 0.7037, 0.4156, 0.3053], ["O", 0.8404, 0.839, 0.4466], ["O", 0.2042, 0.9923, 0.1698], ["Zn", 0.4296, 0.4161, 0.0246], ["Zn", 0.5784, 0.5154, 0.5482], ["Zn", 0.9649, 0.9823, 0.3337], ["Zr", 0.9159, 0.2813, 0.2652], ["O", 0.3737, 0.2074, 0.7313], ["Zr", 0.9504, 0.5657, 0.1517], ["Zr", 0.5334, 0.2426, 0.6668], ["Zn", 0.1646, 0.2526, 0.3832], ["O", 0.826, 0.3365, 0.8731], ["O", 0.7185, 0.2776, 0.634], ["O", 0.9869, 0.645, 0.7999], ["Zn", 0.7194, 0.8972, 0.3486], ["O", 0.4312, 0.9999, 0.2937], ["Zn", 0.459, 0.3192, 0.4094], ["O", 0.981, 0.19, 0.7703], ["Zr", 0.8885, 0.9038, 0.6152], ["O", 0.0127, 0.1328, 0.2893], ["Zn", 0.2777, 0.9265, 0.3018], ["O", 0.3131, 0.5609, 0.7226], ["O", 0.2534, 0.7117, 0.0399], ["O", 0.4065, 0.096, 0.9637], ["Zn", 0.9246, 0.7247, 0.9299], ["Zn", 0.9556, 0.1405, 0.5294], ["O", 0.5366, 0.4086, 0.2986], ["Zn", 0.4235, 0.5196, 0.2732], ["Zn", 0.6161, 0.7917, 0.9394], ["O", 0.0218, 0.9995, 0.0266], ["O", 0.0869, 0.4646, 0.0941], ["O", 0.951, 0.6271, 0.4529], ["O", 0.216, 0.3548, 0.6713], ["Zn", 0.6225, 0.2749, 0.1155], ["O", 0.8789, 0.5688, 0.9954], ["O", 0.0894, 0.6242, 0.2621], ["Zn", 0.893, 0.9005, 0.086], ["Zn", 0.0701, 0.5144, 0.4019], ["O", 0.0855, 0.8022, 0.6235], ["O", 0.8455, 0.7108, 0.6248], ["O", 0.5894, 0.3996, 0.0283], ["O", 0.7284, 0.4935, 0.4568], ["Zn", 0.7225, 0.1577, 0.4946], ["Zn", 0.6901, 0.7067, 0.1811], ["Zr", 0.4816, 0.0395, 0.4561], ["O", 0.6603, 0.0401, 0.3864], ["O", 0.3677, 0.8506, 0.7455], ["O", 0.3131, 0.0666, 0.5005], ["O", 0.084, 0.8687, 0.3177], ["Zn", 0.2037, 0.8841, 0.7208], ["O", 0.3689, 0.8898, 0.0669], ["O", 0.9357, 0.4598, 0.6517], ["Zn", 0.789, 0.9369, 0.8491], ["O", 0.2701, 0.4985, 0.3659], ["Zn", 0.8213, 0.3861, 0.5473], ["O", 0.0567, 0.3723, 0.3304], ["O", 0.0917, 0.2276, 0.5394], ["Zr", 0.0635, 0.0565, 0.8539], ["O", 0.5592, 0.9402, 0.8791], ["O", 0.8358, 0.6758, 0.252], ["O", 0.482, 0.397, 0.599], ["Zr", 0.1131, 0.1343, 0.1348], ["O", 0.5912, 0.115, 0.1086], ["Zn", 0.2056, 0.4043, 0.2198], ["O", 0.5745, 0.7108, 0.0732], ["O", 0.8567, 0.2553, 0.4412], ["Zn", 0.3777, 0.9408, 0.9038], ["O", 0.0626, 0.4193, 0.8481], ["Zn", 0.4145, 0.7413, 0.1115], ["O", 0.855, 0.4463, 0.2286], ["O", 0.1746, 0.0515, 0.715], ["O", 0.7587, 0.0861, 0.8905], ["O", 0.2234, 0.2409, 0.2193], ["O", 0.8239, 0.0735, 0.6166], ["O", 0.3342, 0.4883, 0.1347], ["O", 0.1526, 0.1782, 0.9584], ["O", 0.6069, 0.2428, 0.8267], ["Zn", 0.435, 0.0351, 0.126], ["Zn", 0.984, 0.7431, 0.3221], ["Zn", 0.0474, 0.3334, 0.6884], ["Zn", 0.2427, 0.6632, 0.33], ["O", 0.0081, 0.9856, 0.5049], ["Zn", 0.0665, 0.3299, 0.9832], ["O", 0.4187, 0.6004, 0.5098], ["O", 0.9508, 0.9378, 0.7805], ["Zr", 0.2453, 0.1769, 0.613], ["O", 0.5457, 0.0642, 0.6477], ["O", 0.5436, 0.2022, 0.4805], ["Zr", 0.7765, 0.6734, 0.4524], ["Zr", 0.8953, 0.4899, 0.8361], ["Zn", 0.1401, 0.8738, 0.4803], ["O", 0.0109, 0.7684, 0.0724], ["O", 0.7921, 0.8216, 0.9653], ["Zn", 0.3204, 0.2129, 0.8985], ["O", 0.725, 0.5238, 0.7846], ["O", 0.3068, 0.3025, 0.4738]]}, "run_times": ["r²SCAN and HSE06 on the channel's crystal in our DFT code (4 atoms): 11 s on 16 vCPUs (Intel Xeon).", "melt, quench and vibrations of the glass with PET-MAD, 6 runs (122 atoms): 2,888 to 3,012 s each on 4 vCPUs (AMD EPYC).", "r²SCAN relaxation of the glass in our DFT code, 6 runs (122 atoms): 126 to 508 s each on 16 vCPUs (AMD EPYC).", "levels of the glass in our DFT code, once with HSE06 and twice with dielectric-dependent PBE0, 6 runs (122 atoms): 383 to 909 s each on 16 vCPUs (AMD EPYC, Intel Xeon).", "melt and quench of the insulator on the channel with PET-MAD, 10 runs (306 atoms): 651 to 2,883 s each on 16 vCPUs (AMD EPYC, Intel Xeon).", "r²SCAN relaxation of the stack in our DFT code, 10 runs (396 atoms): 434 to 730 s each on 16 vCPUs (AMD EPYC, Intel Xeon)."]}